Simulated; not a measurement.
{"material": "Sc on ZnTe(001)", "family": "semiconductors under one contact", "design": {"semiconductor": "ZnTe", "face": "(001)", "contact": "Sc"}, "name": "Sc on ZnTe(001)", "semiconductor": "ZnTe", "semiconductor_face": "(001)", "contact": "Sc", "contact_structure": "hcp", "contact_space_group": "P6_3/mmc", "spin": "none, so any magnetic order is left out", "terminating_element": null, "segregated_element": null, "method": "Periodic cells of alternating semiconductor and contact, each with two interfaces and its own orientation of the contact, which takes the strain. The learned potential PET-MAD chose each cell's endings and arrangement. Our DFT code then relaxed all but the semiconductor's middle in r²SCAN (PAW, 480 eV). A barrier joins r²SCAN's Fermi level to the bulk's HSE06 band edges through the electrostatic potential in that middle, with spin–orbit coupling in the valence edge. It and the interface energy are means of the cell's two interfaces. The interface energy is against the bulk semiconductor and the strained contact, whose strain energy is the learned potential's, at the chemical potentials given, which are in the middle of any range that is left free, and against the pure element for any added atoms. That with no reservoir has each cell at the potentials that favour it least, of those that the two crystals allow. A relaxation has settled once its forces are under 0.12 eV/Å and the next step promises under 0.03 eV, or once they are under 0.35 eV/Å and two steps have gained under 0.03 eV.", "check_against_measurements": {"summary": "The calculated electron barriers were compared with 84 published values, for cleanly laid metals and a few silicides on 16 semiconductors, and their difference between two semiconductors under one contact was 0.42 eV off (root mean square), or 0.38 eV without two partly finished cases. Diamond, SiC, GaN and ZnO were then set aside, as their barriers had been 0.6 to 1.2 eV off in separate checks of changing the contact, and on the other eleven it was 0.30 eV off, against 0.58 eV for predicting none, with barriers that were 0.16 eV too low on average, and nearly 0.4 eV on ZnS, ZnTe and CdTe. The difference between two contacts on one III–V crystal was worse than predicting none, and so was that between two nitrides or other such compounds on Si or Ge. On Ge, counting a later comparison, six of the seven contacts that were calculated under 0.35 eV measure 0.49 to 0.60. The ordered alloys, InAs, GaSb, AlSb, AlP, BP, BAs, BeTe, CdSe, the polar faces of CdS, compound contacts on any of these but Si and Ge, hole barriers, interface energies and the effect of changing the face are unchecked.", "properties": {"electron barrier": {"bar": "missed, with an error in a change of 0.42 eV, against a bar of 0.40 and 1.50 for predicting no change, once two partly finished cases are counted", "least_change_taken_as_resolved": "0.45 eV"}}, "failed": {"a barrier's change between two contacts on one III–V crystal": "an error in a change of 0.22 eV, against a bar of 0.40 and 0.17 for predicting no change", "a barrier's change between two nitrides or other such compounds on Si or Ge": "an error in a change of 0.36 eV, against a bar of 0.40 and 0.26 for predicting no change"}}, "notes": ["every interface is clean and at 0 K; the search lets the outer 3 to 4 Å of each crystal mix, which for a reactive metal can take up most or all of the contact, as that may be only 11 Å thick", "the search is short and can miss the lowest arrangement, and the barriers have no image lowering or band bending", "the k-mesh is shifted to leave out the zone's centre, so states at a band's very edge aren't sampled; a negative barrier means that the Fermi level lies in the band, and its size is rough", "VASP supplied the band edges' small steps from the k-mesh to the true extrema, and the spin–orbit shift"], "caution": "Some of these results are doubtful; see the notes after them.", "electron_barrier_eV": 0.75, "hole_barrier_eV": 1.21, "hse06_band_gap_eV": 1.96, "interface_energy_J_per_m2": -1.32, "interface_energy_with_no_reservoir_J_per_m2": -0.96, "values_are": "means over the cells", "cells_without_a_result": 0, "barrier_standard_error_eV": 0.18, "barrier_standard_error_is": "from the difference between a cell's two interfaces", "chemical_potentials_against_the_elements_eV": {"Zn": -0.57, "Te": -0.57, "Sc": 0.0}, "cells": [{"contact_face": "(10-10)", "contact_strains_percent": [-3.2, -6.8], "area_angstrom2": 93.5, "formula": "Sc52Te49Zn40", "electron_barrier_eV": 0.9, "hole_barrier_eV": 1.06, "interface_energy_J_per_m2": -1.7, "rough_electron_barriers_at_the_semiconductors_upper_and_lower_faces_from_the_field_in_its_middle_eV": [0.83, 0.97], "k_mesh": [4, 4, 1], "largest_force_eV_per_angstrom": 0.049, "relaxation_settled": true, "thickest_mixed_layer_angstrom": 3.3, "contact_atoms": 52, "contact_atoms_over_3.6_angstrom_from_the_semiconductors": 19, "structure_from_the_learned_potential": {"lattice_angstrom": [[4.324, 8.647, 0.0], [-8.647, 4.324, 0.0], [-2.469, -1.758, 39.6]], "species": ["Sc", "Sc", "Sc", "Sc", "Sc", "Sc", "Sc", "Sc", "Sc", "Sc", "Sc", "Sc", "Zn", "Te", "Te", "Te", "Sc", "Sc", "Zn", "Te", "Te", "Sc", "Te", "Zn", "Sc", "Sc", "Sc", "Te", "Zn", "Zn", "Te", "Te", "Te", "Te", "Te", "Zn", "Zn", "Zn", "Zn", "Zn", "Te", "Te", "Te", "Te", "Te", "Zn", "Zn", "Zn", "Zn", "Zn", "Te", "Te", "Te", "Te", "Te", "Zn", "Zn", "Zn", "Zn", "Zn", "Te", "Te", "Te", "Te", "Te", "Zn", "Zn", "Zn", "Zn", "Zn", "Te", "Te", "Te", "Te", "Te", "Zn", "Zn", "Zn", "Zn", "Zn", "Te", "Te", "Te", "Te", "Te", "Zn", "Zn", "Zn", "Zn", "Zn", "Te", "Te", "Te", "Te", "Te", "Zn", "Zn", "Sc", "Sc", "Te", "Zn", "Sc", "Sc", "Te", "Te", "Zn", "Te", "Te", "Te", "Te", "Sc", "Zn", "Sc", "Sc", "Sc", "Sc", "Sc", "Sc", "Sc", "Sc", "Sc", "Sc", "Sc", "Sc", "Sc", "Sc", "Sc", "Sc", "Sc", "Sc", "Sc", "Sc", "Sc", "Sc", "Sc", "Sc", "Sc", "Sc", "Sc", "Sc", "Sc"], "cartesian_positions_angstrom": [[-4.156, 2.83, -17.796], [-2.622, 5.723, -17.735], [-1.193, 8.578, -17.719], [0.251, 0.772, -17.683], [1.738, 3.804, -17.638], [3.131, 6.525, -17.372], [-1.367, 3.169, -16.52], [-5.506, 5.351, -16.448], [-2.589, 11.118, -16.364], [1.603, 9.056, -16.264], [-3.902, 8.153, -16.149], [0.039, 6.149, -15.888], [3.961, 8.297, -15.2], [1.133, 3.135, -15.008], [-2.727, 5.345, -14.859], [-1.112, 8.871, -14.78], [-4.053, 2.815, -14.61], [2.866, 5.897, -14.273], [-1.34, 1.728, -13.974], [-6.529, 4.212, -13.885], [-4.439, 8.024, -13.045], [1.153, 8.564, -12.772], [0.451, 5.77, -12.735], [3.928, 8.32, -12.62], [-7.07, 6.689, -12.125], [-2.627, 10.488, -12.143], [-2.172, 6.524, -12.078], [-4.143, 2.382, -11.856], [-1.313, 2.075, -11.346], [2.967, 6.402, -11.223], [-6.648, 4.396, -10.162], [-2.155, 8.555, -10.0], [-2.015, 4.444, -10.003], [-6.427, 8.529, -9.863], [2.117, 8.569, -9.806], [-4.373, 4.336, -8.608], [-8.558, 4.328, -8.365], [-4.267, 8.545, -8.346], [0.059, 4.407, -8.353], [-0.091, 8.685, -8.331], [-0.02, 10.885, -6.936], [-4.316, 6.394, -6.886], [-4.308, 10.774, -6.898], [-0.006, 2.189, -6.886], [0.0, 6.529, -6.841], [2.162, 6.486, -5.35], [-2.162, 2.162, -5.35], [-2.162, 6.486, -5.35], [-2.162, 10.809, -5.35], [-6.486, 6.486, -5.35], [2.162, 8.647, -3.822], [-2.162, 4.324, -3.822], [-2.162, 8.647, -3.822], [-6.486, 4.324, -3.822], [-6.486, 8.647, -3.822], [-4.324, 8.647, -2.293], [0.0, 0.0, -2.293], [0.0, 4.324, -2.293], [0.0, 8.647, -2.293], [-4.324, 4.324, -2.293], [-4.324, 10.809, -0.764], [0.0, 2.162, -0.764], [0.0, 6.486, -0.764], [0.0, 10.809, -0.764], [-4.324, 6.486, -0.764], [-2.162, 6.486, 0.764], [-2.162, 10.809, 0.764], [-6.486, 6.486, 0.764], [2.162, 6.486, 0.764], [-2.162, 2.162, 0.764], [-2.162, 8.647, 2.293], [-6.486, 4.324, 2.293], [-6.486, 8.647, 2.293], [2.162, 8.647, 2.293], [-2.162, 4.324, 2.293], [0.0, 4.324, 3.822], [0.0, 8.647, 3.822], [-4.324, 4.324, 3.822], [-4.324, 8.647, 3.822], [-8.647, 4.324, 3.822], [0.0, 6.486, 5.35], [0.0, 10.809, 5.35], [-4.324, 6.486, 5.35], [-4.324, 10.809, 5.35], [0.0, 2.162, 5.35], [-6.504, 6.559, 6.877], [2.178, 6.538, 6.861], [-2.167, 2.165, 6.868], [-2.154, 6.463, 6.853], [-2.149, 10.793, 6.876], [1.97, 8.674, 8.39], [-6.338, 4.357, 8.382], [-2.47, 8.6, 8.405], [2.096, 4.402, 8.439], [-1.901, 4.286, 8.487], [-4.126, 5.431, 9.504], [-0.432, 7.587, 9.697], [-4.571, 8.179, 10.467], [0.136, 4.862, 10.583], [-4.274, 11.01, 10.846], [-2.361, 6.276, 11.056], [1.886, 8.051, 11.129], [-6.31, 4.042, 11.224], [0.01, 10.452, 11.58], [-7.075, 6.862, 11.7], [-2.205, 3.697, 11.707], [1.182, 6.0, 13.248], [-2.982, 8.29, 13.31], [-4.492, 5.104, 13.537], [2.985, 9.227, 13.542], [-4.387, 10.91, 13.756], [-1.621, 11.261, 13.9], [-1.618, 5.572, 13.846], [-0.135, 8.608, 14.119], [-5.832, 7.987, 14.168], [-7.255, 5.139, 14.287], [-2.986, 2.767, 14.317], [-3.642, 6.786, 16.042], [2.147, 7.555, 16.1], [-2.346, 9.734, 16.105], [0.561, 4.703, 16.088], [-0.782, 1.839, 16.259], [-5.126, 3.943, 16.293], [-3.667, 12.27, 17.238], [0.596, 10.042, 17.177], [-5.178, 9.326, 17.198], [-0.802, 7.203, 17.187], [-6.576, 6.536, 17.193], [-2.227, 4.298, 17.215], [-1.546, 11.134, 19.058], [2.795, 9.019, 19.06], [-3.0, 8.234, 19.001], [1.354, 6.136, 19.048], [-4.411, 5.425, 19.022], [-0.057, 3.269, 19.032], [-4.445, 10.8, 20.169], [-0.106, 8.604, 20.161], [-5.901, 7.936, 20.32], [-1.495, 5.701, 20.285], [-7.298, 5.045, 20.236], [-2.979, 2.862, 20.152]]}, "structure_relaxed_in_r2scan": {"lattice_angstrom": [[4.324, 8.647, 0.0], [-8.647, 4.324, 0.0], [-2.459, -1.798, 39.586]], "species": ["Sc", "Sc", "Sc", "Sc", "Sc", "Sc", "Sc", "Sc", "Sc", "Sc", "Sc", "Sc", "Zn", "Te", "Te", "Te", "Sc", "Sc", "Zn", "Te", "Te", "Sc", "Te", "Zn", "Sc", "Sc", "Sc", "Te", "Zn", "Zn", "Te", "Te", "Te", "Te", "Te", "Zn", "Zn", "Zn", "Zn", "Zn", "Te", "Te", "Te", "Te", "Te", "Zn", "Zn", "Zn", "Zn", "Zn", "Te", "Te", "Te", "Te", "Te", "Zn", "Zn", "Zn", "Zn", "Zn", "Te", "Te", "Te", "Te", "Te", "Zn", "Zn", "Zn", "Zn", "Zn", "Te", "Te", "Te", "Te", "Te", "Zn", "Zn", "Zn", "Zn", "Zn", "Te", "Te", "Te", "Te", "Te", "Zn", "Zn", "Zn", "Zn", "Zn", "Te", "Te", "Te", "Te", "Te", "Zn", "Zn", "Sc", "Sc", "Te", "Zn", "Sc", "Sc", "Te", "Te", "Zn", "Te", "Te", "Te", "Te", "Sc", "Zn", "Sc", "Sc", "Sc", "Sc", "Sc", "Sc", "Sc", "Sc", "Sc", "Sc", "Sc", "Sc", "Sc", "Sc", "Sc", "Sc", "Sc", "Sc", "Sc", "Sc", "Sc", "Sc", "Sc", "Sc", "Sc", "Sc", "Sc", "Sc", "Sc"], "cartesian_positions_angstrom": [[-4.187, 2.885, -17.79], [-2.668, 5.763, -17.735], [-1.187, 8.62, -17.753], [0.235, 0.783, -17.605], [1.81, 3.83, -17.58], [3.08, 6.565, -17.418], [-1.384, 3.224, -16.478], [-5.48, 5.386, -16.314], [-2.58, 11.106, -16.29], [1.541, 9.088, -16.263], [-3.785, 8.167, -16.101], [-0.007, 6.222, -15.979], [3.801, 8.09, -15.184], [1.087, 3.072, -14.978], [-2.704, 5.37, -14.813], [-1.112, 8.892, -14.764], [-4.048, 2.841, -14.567], [2.764, 5.642, -14.364], [-1.276, 1.646, -14.034], [-6.58, 4.174, -13.864], [-4.449, 7.945, -13.006], [1.198, 8.601, -12.79], [0.46, 5.818, -12.742], [3.949, 8.03, -12.716], [-7.034, 6.648, -12.084], [-2.561, 10.277, -12.364], [-2.145, 6.553, -12.023], [-4.144, 2.357, -11.799], [-1.264, 2.201, -11.461], [2.933, 6.352, -11.179], [-6.638, 4.39, -10.142], [-2.188, 8.6, -9.969], [-2.041, 4.474, -9.977], [-6.438, 8.517, -9.834], [2.165, 8.598, -9.841], [-4.382, 4.348, -8.612], [-8.562, 4.352, -8.376], [-4.276, 8.549, -8.328], [0.036, 4.431, -8.351], [-0.054, 8.698, -8.393], [-0.015, 10.88, -6.932], [-4.319, 6.397, -6.865], [-4.31, 10.792, -6.889], [-0.007, 2.203, -6.875], [0.001, 6.556, -6.836], [2.162, 6.486, -5.35], [-2.162, 2.162, -5.35], [-2.162, 6.486, -5.35], [-2.162, 10.809, -5.35], [-6.486, 6.486, -5.35], [2.162, 8.647, -3.822], [-2.162, 4.324, -3.822], [-2.162, 8.647, -3.822], [-6.486, 4.324, -3.822], [-6.486, 8.647, -3.822], [-4.324, 8.647, -2.293], [0.0, 0.0, -2.293], [0.0, 4.324, -2.293], [0.0, 8.647, -2.293], [-4.324, 4.324, -2.293], [-4.324, 10.809, -0.764], [0.0, 2.162, -0.764], [0.0, 6.486, -0.764], [0.0, 10.809, -0.764], [-4.324, 6.486, -0.764], [-2.162, 6.486, 0.764], [-2.162, 10.809, 0.764], [-6.486, 6.486, 0.764], [2.162, 6.486, 0.764], [-2.162, 2.162, 0.764], [-2.162, 8.647, 2.293], [-6.486, 4.324, 2.293], [-6.486, 8.647, 2.293], [2.162, 8.647, 2.293], [-2.162, 4.324, 2.293], [0.0, 4.324, 3.822], [0.0, 8.647, 3.822], [-4.324, 4.324, 3.822], [-4.324, 8.647, 3.822], [-8.647, 4.324, 3.822], [0.0, 6.486, 5.35], [0.0, 10.809, 5.35], [-4.324, 6.486, 5.35], [-4.324, 10.809, 5.35], [0.0, 2.162, 5.35], [-6.503, 6.558, 6.887], [2.185, 6.548, 6.888], [-2.172, 2.179, 6.878], [-2.155, 6.485, 6.86], [-2.145, 10.785, 6.9], [2.009, 8.696, 8.395], [-6.355, 4.357, 8.381], [-2.446, 8.6, 8.433], [2.116, 4.39, 8.432], [-1.926, 4.312, 8.488], [-4.156, 5.518, 9.442], [-0.327, 7.537, 9.578], [-4.58, 8.173, 10.525], [0.147, 4.851, 10.581], [-4.284, 11.023, 10.83], [-2.278, 6.273, 10.921], [1.878, 8.052, 11.173], [-6.326, 4.04, 11.223], [0.005, 10.446, 11.544], [-7.075, 6.846, 11.697], [-2.136, 3.627, 11.709], [1.157, 6.004, 13.21], [-2.988, 8.315, 13.33], [-4.516, 5.086, 13.544], [2.958, 9.21, 13.604], [-4.42, 10.921, 13.713], [-1.625, 11.248, 13.819], [-1.667, 5.644, 13.692], [-0.125, 8.605, 14.128], [-5.818, 7.993, 14.169], [-7.269, 5.132, 14.265], [-2.953, 2.808, 14.325], [-3.621, 6.73, 16.046], [2.16, 7.514, 16.109], [-2.373, 9.739, 16.087], [0.49, 4.717, 16.035], [-0.787, 1.824, 16.311], [-5.155, 3.871, 16.289], [-3.68, 12.264, 17.317], [0.584, 10.0, 17.188], [-5.213, 9.256, 17.218], [-0.796, 7.226, 17.233], [-6.589, 6.524, 17.16], [-2.261, 4.243, 17.288], [-1.525, 11.096, 19.047], [2.765, 9.036, 19.106], [-3.018, 8.248, 18.965], [1.363, 6.129, 19.044], [-4.442, 5.424, 18.99], [-0.03, 3.265, 19.066], [-4.48, 10.81, 20.226], [-0.116, 8.558, 20.236], [-5.885, 7.906, 20.367], [-1.527, 5.711, 20.249], [-7.31, 5.009, 20.252], [-2.954, 2.878, 20.262]]}}, {"contact_face": "(0001)", "contact_strains_percent": [2.1, -4.6], "area_angstrom2": 112.2, "formula": "Sc74Te55Zn47", "electron_barrier_eV": 0.7, "hole_barrier_eV": 1.26, "interface_energy_J_per_m2": -1.14, "rough_electron_barriers_at_the_semiconductors_upper_and_lower_faces_from_the_field_in_its_middle_eV": [0.92, 0.48], "k_mesh": [4, 2, 1], "largest_force_eV_per_angstrom": 0.077, "relaxation_settled": true, "thickest_mixed_layer_angstrom": 5.7, "contact_atoms": 74, "contact_atoms_over_3.6_angstrom_from_the_semiconductors": 35, "structure_from_the_learned_potential": {"lattice_angstrom": [[4.324, 8.647, 0.0], [-8.647, 8.647, 0.0], [0.609, -5.329, 42.362]], "species": ["Sc", "Sc", "Sc", "Sc", "Sc", "Sc", "Sc", "Sc", "Sc", "Sc", "Sc", "Sc", "Zn", "Zn", "Te", "Sc", "Sc", "Sc", "Sc", "Sc", "Sc", "Sc", "Sc", "Sc", "Zn", "Zn", "Te", "Te", "Te", "Te", "Sc", "Te", "Zn", "Sc", "Sc", "Zn", "Sc", "Te", "Sc", "Te", "Te", "Te", "Te", "Te", "Zn", "Zn", "Zn", "Zn", "Zn", "Zn", "Te", "Te", "Te", "Te", "Te", "Te", "Zn", "Zn", "Zn", "Zn", "Zn", "Zn", "Te", "Te", "Te", "Te", "Te", "Te", "Zn", "Zn", "Zn", "Zn", "Zn", "Zn", "Te", "Te", "Te", "Te", "Te", "Te", "Zn", "Zn", "Zn", "Zn", "Zn", "Zn", "Te", "Te", "Te", "Te", "Te", "Te", "Zn", "Zn", "Zn", "Zn", "Zn", "Zn", "Te", "Te", "Te", "Te", "Te", "Te", "Zn", "Zn", "Zn", "Zn", "Zn", "Zn", "Te", "Te", "Te", "Te", "Te", "Te", "Zn", "Zn", "Zn", "Zn", "Sc", "Sc", "Te", "Te", "Te", "Te", "Te", "Zn", "Sc", "Sc", "Sc", "Sc", "Sc", "Sc", "Sc", "Sc", "Te", "Sc", "Sc", "Te", "Sc", "Sc", "Sc", "Sc", "Sc", "Sc", "Sc", "Sc", "Sc", "Sc", "Sc", "Sc", "Sc", "Sc", "Sc", "Sc", "Sc", "Sc", "Sc", "Sc", "Sc", "Sc", "Sc", "Sc", "Sc", "Sc", "Sc", "Sc", "Sc", "Sc", "Sc", "Sc", "Sc", "Sc", "Sc", "Sc"], "cartesian_positions_angstrom": [[-1.363, 10.005, -18.135], [-4.95, 15.626, -18.166], [0.42, 6.953, -18.149], [-7.869, 9.974, -18.114], [-6.413, 12.744, -18.082], [-4.306, 4.338, -17.974], [-4.581, 9.982, -17.99], [-1.086, 4.152, -17.958], [-6.076, 7.136, -17.932], [-3.175, 12.878, -17.906], [-2.759, 7.094, -17.898], [1.803, 9.874, -17.898], [0.036, 11.314, -15.88], [-0.605, 2.345, -15.833], [2.091, 7.659, -15.811], [-0.859, 8.26, -15.548], [-7.907, 8.164, -15.514], [-2.714, 10.888, -15.366], [-4.912, 13.669, -15.384], [-4.386, 8.191, -15.366], [0.616, 4.976, -15.39], [-6.311, 10.852, -15.35], [-1.692, 14.044, -15.172], [-2.652, 5.084, -15.16], [-0.478, 10.463, -13.566], [0.311, 1.604, -13.486], [-2.204, 2.695, -13.314], [-4.446, 10.464, -13.085], [-4.015, 14.991, -13.04], [-0.124, 6.612, -13.003], [2.43, 8.408, -13.018], [-4.277, 6.357, -12.964], [1.727, 3.714, -12.994], [-2.314, 8.503, -12.713], [-6.443, 8.393, -12.668], [-1.666, 11.023, -11.471], [-0.11, 2.247, -10.775], [2.001, 4.34, -10.131], [-0.066, 6.477, -10.098], [2.18, 8.66, -10.068], [-2.127, 13.15, -10.071], [-2.04, 4.343, -9.932], [-6.601, 8.88, -9.895], [-2.182, 8.606, -9.852], [-4.265, 12.898, -8.585], [-0.052, 13.024, -8.498], [0.05, 8.905, -8.414], [4.278, 8.474, -8.386], [-4.427, 8.683, -8.336], [-0.003, 4.194, -8.265], [-0.009, 2.04, -6.851], [0.029, 6.54, -6.957], [0.015, 10.926, -6.863], [-4.326, 6.49, -6.9], [-4.335, 10.855, -6.896], [-4.35, 15.007, -6.912], [-6.486, 6.486, -5.35], [-6.486, 10.809, -5.35], [2.162, 6.486, -5.35], [-2.162, 2.162, -5.35], [-2.162, 6.486, -5.35], [-2.162, 10.809, -5.35], [-6.486, 8.647, -3.822], [-6.486, 12.971, -3.822], [2.162, 8.647, -3.822], [-2.162, 4.324, -3.822], [-2.162, 8.647, -3.822], [-2.162, 12.971, -3.822], [-4.324, 4.324, -2.293], [-4.324, 8.647, -2.293], [-4.324, 12.971, -2.293], [4.324, 8.647, -2.293], [0.0, 4.324, -2.293], [0.0, 8.647, -2.293], [-4.324, 6.486, -0.764], [-4.324, 10.809, -0.764], [-4.324, 15.133, -0.764], [0.0, 2.162, -0.764], [0.0, 6.486, -0.764], [0.0, 10.809, -0.764], [-2.162, 2.162, 0.764], [-2.162, 6.486, 0.764], [-2.162, 10.809, 0.764], [-6.486, 6.486, 0.764], [-6.486, 10.809, 0.764], [2.162, 6.486, 0.764], [-2.162, 4.324, 2.293], [-2.162, 8.647, 2.293], [-2.162, 12.971, 2.293], [-6.486, 8.647, 2.293], [-6.486, 12.971, 2.293], [2.162, 8.647, 2.293], [4.324, 8.647, 3.822], [0.0, 4.324, 3.822], [0.0, 8.647, 3.822], [0.0, 12.971, 3.822], [-4.324, 8.647, 3.822], [-4.324, 12.971, 3.822], [0.0, 2.162, 5.35], [0.0, 6.486, 5.35], [0.0, 10.809, 5.35], [-4.324, 6.486, 5.35], [-4.324, 10.809, 5.35], [-4.324, 15.133, 5.35], [-6.504, 6.47, 6.891], [-6.509, 10.818, 6.925], [2.184, 6.443, 6.918], [2.182, 10.628, 6.862], [-2.167, 6.577, 6.776], [-2.145, 10.898, 6.812], [-2.479, 12.951, 8.355], [-2.254, 4.342, 8.272], [-2.098, 8.711, 8.341], [-6.265, 12.963, 8.453], [-6.588, 8.61, 8.493], [2.368, 8.593, 8.626], [0.125, 4.489, 9.484], [-0.343, 13.075, 9.604], [0.06, 8.761, 9.788], [-4.106, 9.31, 9.904], [-8.411, 8.42, 10.751], [-2.303, 4.528, 11.174], [-0.18, 6.544, 11.475], [0.002, 10.984, 11.452], [-4.416, 6.473, 11.481], [-0.157, 2.599, 11.481], [-3.989, 14.303, 11.548], [-5.753, 9.247, 11.555], [-6.432, 7.149, 13.576], [2.569, 5.203, 13.608], [-2.498, 7.301, 13.609], [2.091, 10.645, 13.643], [-7.238, 10.368, 13.708], [-4.103, 4.551, 13.834], [-0.633, 4.581, 13.861], [-3.166, 12.847, 13.897], [-4.133, 10.088, 13.937], [0.7, 7.655, 13.984], [-1.164, 10.245, 13.971], [3.693, 8.167, 14.101], [-5.828, 11.546, 16.216], [-4.277, 8.36, 16.285], [-4.544, 14.454, 16.284], [-1.381, 14.17, 16.296], [-2.407, 5.552, 16.317], [0.857, 5.621, 16.385], [-0.508, 2.742, 16.376], [0.497, 11.315, 16.379], [-0.972, 8.378, 16.424], [-7.42, 8.542, 16.476], [-2.718, 11.234, 16.526], [2.225, 8.568, 16.583], [-5.808, 7.456, 19.01], [-4.018, 4.601, 19.001], [2.149, 10.427, 19.071], [-4.72, 16.18, 19.048], [-2.951, 13.248, 18.99], [-1.093, 10.362, 19.055], [0.673, 7.516, 19.091], [-6.146, 13.293, 18.994], [-4.379, 10.332, 18.983], [-2.582, 7.485, 19.014], [-0.75, 4.644, 19.021], [-7.57, 10.431, 19.015], [-1.334, 14.212, 21.653], [0.491, 11.363, 21.748], [2.281, 8.527, 21.737], [-4.597, 14.241, 21.7], [-2.764, 11.344, 21.653], [-0.989, 8.5, 21.731], [0.854, 5.631, 21.704], [-6.011, 11.365, 21.68], [-4.214, 8.447, 21.656], [-2.412, 5.616, 21.685], [-0.6, 2.73, 21.698], [-7.457, 8.455, 21.667]]}, "structure_relaxed_in_r2scan": {"lattice_angstrom": [[4.324, 8.647, 0.0], [-8.647, 8.647, 0.0], [0.624, -5.327, 42.274]], "species": ["Sc", "Sc", "Sc", "Sc", "Sc", "Sc", "Sc", "Sc", "Sc", "Sc", "Sc", "Sc", "Zn", "Zn", "Te", "Sc", "Sc", "Sc", "Sc", "Sc", "Sc", "Sc", "Sc", "Sc", "Zn", "Zn", "Te", "Te", "Te", "Te", "Sc", "Te", "Zn", "Sc", "Sc", "Zn", "Sc", "Te", "Sc", "Te", "Te", "Te", "Te", "Te", "Zn", "Zn", "Zn", "Zn", "Zn", "Zn", "Te", "Te", "Te", "Te", "Te", "Te", "Zn", "Zn", "Zn", "Zn", "Zn", "Zn", "Te", "Te", "Te", "Te", "Te", "Te", "Zn", "Zn", "Zn", "Zn", "Zn", "Zn", "Te", "Te", "Te", "Te", "Te", "Te", "Zn", "Zn", "Zn", "Zn", "Zn", "Zn", "Te", "Te", "Te", "Te", "Te", "Te", "Zn", "Zn", "Zn", "Zn", "Zn", "Zn", "Te", "Te", "Te", "Te", "Te", "Te", "Zn", "Zn", "Zn", "Zn", "Zn", "Zn", "Te", "Te", "Te", "Te", "Te", "Te", "Zn", "Zn", "Zn", "Zn", "Sc", "Sc", "Te", "Te", "Te", "Te", "Te", "Zn", "Sc", "Sc", "Sc", "Sc", "Sc", "Sc", "Sc", "Sc", "Te", "Sc", "Sc", "Te", "Sc", "Sc", "Sc", "Sc", "Sc", "Sc", "Sc", "Sc", "Sc", "Sc", "Sc", "Sc", "Sc", "Sc", "Sc", "Sc", "Sc", "Sc", "Sc", "Sc", "Sc", "Sc", "Sc", "Sc", "Sc", "Sc", "Sc", "Sc", "Sc", "Sc", "Sc", "Sc", "Sc", "Sc", "Sc", "Sc"], "cartesian_positions_angstrom": [[-1.38, 10.023, -18.153], [-4.968, 15.614, -18.194], [0.416, 6.937, -18.152], [-7.915, 9.967, -18.14], [-6.453, 12.739, -18.145], [-4.354, 4.371, -17.944], [-4.6, 10.004, -17.971], [-1.139, 4.127, -17.926], [-6.11, 7.164, -17.911], [-3.196, 12.888, -17.868], [-2.759, 7.091, -17.863], [1.756, 9.854, -17.823], [0.028, 11.31, -15.902], [-0.591, 2.354, -15.83], [2.109, 7.633, -15.812], [-0.814, 8.267, -15.537], [-7.922, 8.172, -15.544], [-2.648, 10.901, -15.377], [-4.927, 13.68, -15.433], [-4.357, 8.204, -15.365], [0.64, 4.988, -15.457], [-6.314, 10.823, -15.375], [-1.719, 14.1, -15.124], [-2.638, 5.051, -15.092], [-0.382, 10.431, -13.582], [0.29, 1.543, -13.511], [-2.152, 2.672, -13.201], [-4.429, 10.453, -13.123], [-4.002, 14.975, -13.085], [-0.15, 6.549, -13.035], [2.391, 8.347, -13.012], [-4.266, 6.375, -12.942], [1.723, 3.705, -13.071], [-2.271, 8.531, -12.729], [-6.448, 8.401, -12.681], [-1.625, 11.054, -11.508], [-0.153, 2.251, -10.844], [1.972, 4.354, -10.143], [-0.055, 6.539, -10.198], [2.196, 8.653, -10.054], [-2.131, 13.154, -10.063], [-2.023, 4.387, -9.872], [-6.608, 8.905, -9.894], [-2.176, 8.614, -9.846], [-4.279, 12.885, -8.603], [-0.051, 13.034, -8.501], [0.052, 8.881, -8.398], [4.288, 8.447, -8.392], [-4.446, 8.68, -8.352], [0.004, 4.225, -8.215], [-0.007, 2.037, -6.84], [0.03, 6.551, -6.897], [0.015, 10.923, -6.855], [-4.334, 6.498, -6.881], [-4.332, 10.847, -6.886], [-4.343, 14.997, -6.892], [-6.486, 6.486, -5.35], [-6.486, 10.809, -5.35], [2.162, 6.486, -5.35], [-2.162, 2.162, -5.35], [-2.162, 6.486, -5.35], [-2.162, 10.809, -5.35], [-6.486, 8.647, -3.822], [-6.486, 12.971, -3.822], [2.162, 8.647, -3.822], [-2.162, 4.324, -3.822], [-2.162, 8.647, -3.822], [-2.162, 12.971, -3.822], [-4.324, 4.324, -2.293], [-4.324, 8.647, -2.293], [-4.324, 12.971, -2.293], [4.324, 8.647, -2.293], [0.0, 4.324, -2.293], [0.0, 8.647, -2.293], [-4.324, 6.486, -0.764], [-4.324, 10.809, -0.764], [-4.324, 15.133, -0.764], [0.0, 2.162, -0.764], [0.0, 6.486, -0.764], [0.0, 10.809, -0.764], [-2.162, 2.162, 0.764], [-2.162, 6.486, 0.764], [-2.162, 10.809, 0.764], [-6.486, 6.486, 0.764], [-6.486, 10.809, 0.764], [2.162, 6.486, 0.764], [-2.162, 4.324, 2.293], [-2.162, 8.647, 2.293], [-2.162, 12.971, 2.293], [-6.486, 8.647, 2.293], [-6.486, 12.971, 2.293], [2.162, 8.647, 2.293], [4.324, 8.647, 3.822], [0.0, 4.324, 3.822], [0.0, 8.647, 3.822], [0.0, 12.971, 3.822], [-4.324, 8.647, 3.822], [-4.324, 12.971, 3.822], [0.0, 2.162, 5.35], [0.0, 6.486, 5.35], [0.0, 10.809, 5.35], [-4.324, 6.486, 5.35], [-4.324, 10.809, 5.35], [-4.324, 15.133, 5.35], [-6.504, 6.47, 6.928], [-6.516, 10.805, 6.96], [2.178, 6.413, 6.924], [2.18, 10.652, 6.881], [-2.169, 6.574, 6.804], [-2.142, 10.905, 6.82], [-2.462, 12.945, 8.359], [-2.241, 4.345, 8.266], [-2.095, 8.72, 8.323], [-6.267, 12.952, 8.459], [-6.593, 8.609, 8.511], [2.346, 8.588, 8.582], [0.125, 4.48, 9.53], [-0.339, 13.048, 9.672], [0.052, 8.764, 9.8], [-4.043, 9.436, 9.945], [-8.507, 8.416, 10.768], [-2.291, 4.538, 11.2], [-0.139, 6.57, 11.495], [0.044, 10.947, 11.473], [-4.415, 6.475, 11.516], [-0.163, 2.593, 11.532], [-4.002, 14.319, 11.536], [-5.774, 9.197, 11.505], [-6.45, 7.141, 13.591], [2.574, 5.264, 13.632], [-2.489, 7.279, 13.617], [2.103, 10.645, 13.676], [-7.213, 10.339, 13.73], [-4.115, 4.564, 13.859], [-0.608, 4.572, 13.915], [-3.174, 12.848, 13.89], [-4.154, 10.108, 13.966], [0.675, 7.664, 14.057], [-1.164, 10.238, 13.99], [3.708, 8.127, 14.122], [-5.828, 11.617, 16.201], [-4.301, 8.336, 16.275], [-4.524, 14.5, 16.29], [-1.381, 14.14, 16.302], [-2.399, 5.53, 16.338], [0.864, 5.647, 16.424], [-0.476, 2.736, 16.407], [0.499, 11.293, 16.372], [-0.985, 8.377, 16.47], [-7.391, 8.567, 16.51], [-2.726, 11.203, 16.582], [2.23, 8.562, 16.619], [-5.83, 7.42, 19.027], [-4.05, 4.59, 18.975], [2.134, 10.432, 19.084], [-4.739, 16.184, 19.041], [-2.985, 13.237, 18.987], [-1.091, 10.351, 19.065], [0.651, 7.518, 19.128], [-6.172, 13.31, 18.981], [-4.418, 10.31, 18.99], [-2.616, 7.483, 18.997], [-0.776, 4.659, 19.026], [-7.588, 10.447, 19.024], [-1.307, 14.186, 21.595], [0.53, 11.367, 21.761], [2.306, 8.557, 21.7], [-4.577, 14.252, 21.649], [-2.736, 11.351, 21.558], [-0.988, 8.516, 21.727], [0.869, 5.666, 21.65], [-5.996, 11.384, 21.632], [-4.195, 8.448, 21.579], [-2.4, 5.634, 21.633], [-0.574, 2.756, 21.637], [-7.441, 8.459, 21.604]]}}, {"contact_face": "(10-11)", "contact_strains_percent": [0.1, -5.4], "area_angstrom2": 56.1, "formula": "Sc32Te27Zn23", "electron_barrier_eV": 0.63, "hole_barrier_eV": 1.33, "interface_energy_J_per_m2": -1.12, "rough_electron_barriers_at_the_semiconductors_upper_and_lower_faces_from_the_field_in_its_middle_eV": [1.14, 0.13], "k_mesh": [6, 4, 1], "largest_force_eV_per_angstrom": 0.088, "relaxation_settled": true, "thickest_mixed_layer_angstrom": 2.6, "contact_atoms": 32, "contact_atoms_over_3.6_angstrom_from_the_semiconductors": 13, "structure_from_the_learned_potential": {"lattice_angstrom": [[4.324, 4.324, 0.0], [-8.647, 4.324, 0.0], [3.603, 0.301, 38.472]], "species": ["Sc", "Sc", "Sc", "Sc", "Sc", "Sc", "Te", "Te", "Te", "Sc", "Sc", "Sc", "Zn", "Zn", "Te", "Te", "Te", "Zn", "Zn", "Zn", "Te", "Te", "Te", "Zn", "Zn", "Zn", "Te", "Te", "Te", "Zn", "Zn", "Zn", "Te", "Te", "Te", "Zn", "Zn", "Zn", "Te", "Te", "Te", "Zn", "Zn", "Zn", "Te", "Te", "Te", "Zn", "Zn", "Zn", "Te", "Te", "Te", "Zn", "Zn", "Sc", "Zn", "Te", "Sc", "Te", "Sc", "Te", "Sc", "Sc", "Sc", "Sc", "Sc", "Sc", "Sc", "Sc", "Sc", "Sc", "Sc", "Sc", "Sc", "Sc", "Sc", "Sc", "Sc", "Sc", "Sc", "Sc"], "cartesian_positions_angstrom": [[1.258, 3.832, -15.693], [-4.696, 6.688, -15.439], [-2.001, 4.967, -15.43], [-0.69, 1.621, -15.205], [-6.436, 4.115, -15.123], [-3.801, 2.365, -15.156], [-4.223, 4.499, -13.195], [-0.073, 4.272, -13.166], [-4.301, 8.556, -13.052], [-6.449, 6.435, -12.238], [-2.098, 6.532, -12.226], [-2.271, 2.183, -12.187], [-4.282, 6.504, -10.434], [-0.023, 6.475, -10.376], [2.138, 4.305, -10.055], [-6.49, 4.389, -10.001], [-2.135, 4.295, -9.987], [-0.048, 0.054, -8.448], [0.035, 4.252, -8.42], [-4.316, 4.343, -8.376], [-4.321, 6.52, -6.9], [-0.001, 2.15, -6.881], [-0.001, 6.465, -6.91], [-2.162, 2.162, -5.35], [-2.162, 6.486, -5.35], [2.162, 2.162, -5.35], [-2.162, 4.324, -3.822], [-6.486, 4.324, -3.822], [2.162, 4.324, -3.822], [0.0, 0.0, -2.293], [0.0, 4.324, -2.293], [-4.324, 4.324, -2.293], [0.0, 2.162, -0.764], [0.0, 6.486, -0.764], [-4.324, 6.486, -0.764], [-2.162, 6.486, 0.764], [2.162, 2.162, 0.764], [-2.162, 2.162, 0.764], [-6.486, 4.324, 2.293], [2.162, 4.324, 2.293], [-2.162, 4.324, 2.293], [0.0, 4.324, 3.822], [-4.324, 4.324, 3.822], [0.0, 0.0, 3.822], [0.0, 6.486, 5.35], [-4.324, 6.486, 5.35], [0.0, 2.162, 5.35], [2.139, 2.089, 6.88], [-2.135, 2.191, 6.863], [-2.172, 6.546, 6.86], [2.334, 4.292, 8.347], [-2.229, 4.372, 8.406], [-6.541, 4.287, 8.533], [0.11, 5.054, 9.612], [-4.465, 5.236, 10.09], [-4.373, 8.279, 10.462], [-3.38, 2.889, 10.735], [-0.127, 2.547, 10.912], [-0.176, 5.4, 12.486], [-2.523, 7.275, 12.864], [-4.24, 4.647, 12.932], [2.645, 4.188, 13.053], [1.252, 1.524, 13.241], [-1.783, 2.761, 13.29], [-2.004, 5.327, 15.214], [-4.843, 6.856, 15.237], [0.735, 3.936, 15.307], [-6.353, 4.216, 15.648], [-3.62, 2.752, 15.757], [-0.717, 1.28, 15.788], [-4.108, 4.993, 17.843], [1.674, 2.107, 17.785], [-1.26, 3.524, 17.867], [-1.357, 6.616, 18.178], [-4.212, 8.05, 18.19], [1.497, 5.145, 18.22], [-6.154, 4.555, 20.418], [-0.486, 1.621, 20.384], [-3.35, 3.028, 20.493], [-3.455, 6.196, 20.779], [2.28, 3.33, 20.704], [-0.645, 4.718, 20.778]]}, "structure_relaxed_in_r2scan": {"lattice_angstrom": [[4.324, 4.324, 0.0], [-8.647, 4.324, 0.0], [3.471, 0.27, 38.493]], "species": ["Sc", "Sc", "Sc", "Sc", "Sc", "Sc", "Te", "Te", "Te", "Sc", "Sc", "Sc", "Zn", "Zn", "Te", "Te", "Te", "Zn", "Zn", "Zn", "Te", "Te", "Te", "Zn", "Zn", "Zn", "Te", "Te", "Te", "Zn", "Zn", "Zn", "Te", "Te", "Te", "Zn", "Zn", "Zn", "Te", "Te", "Te", "Zn", "Zn", "Zn", "Te", "Te", "Te", "Zn", "Zn", "Zn", "Te", "Te", "Te", "Zn", "Zn", "Sc", "Zn", "Te", "Sc", "Te", "Sc", "Te", "Sc", "Sc", "Sc", "Sc", "Sc", "Sc", "Sc", "Sc", "Sc", "Sc", "Sc", "Sc", "Sc", "Sc", "Sc", "Sc", "Sc", "Sc", "Sc", "Sc"], "cartesian_positions_angstrom": [[1.406, 3.875, -15.619], [-4.579, 6.608, -15.425], [-1.942, 4.938, -15.399], [-0.63, 1.741, -15.189], [-6.481, 4.183, -15.117], [-3.807, 2.41, -15.219], [-4.24, 4.478, -13.184], [-0.073, 4.228, -13.146], [-4.401, 8.527, -13.086], [-6.462, 6.412, -12.231], [-2.131, 6.52, -12.216], [-2.319, 2.189, -12.213], [-4.306, 6.507, -10.357], [-0.039, 6.415, -10.332], [2.121, 4.29, -10.032], [-6.513, 4.372, -10.01], [-2.148, 4.277, -9.992], [-0.063, 0.057, -8.461], [0.023, 4.244, -8.418], [-4.326, 4.335, -8.396], [-4.326, 6.515, -6.902], [-0.005, 2.144, -6.868], [-0.003, 6.464, -6.906], [-2.162, 2.162, -5.35], [-2.162, 6.486, -5.35], [2.162, 2.162, -5.35], [-2.162, 4.324, -3.822], [-6.486, 4.324, -3.822], [2.162, 4.324, -3.822], [0.0, 0.0, -2.293], [0.0, 4.324, -2.293], [-4.324, 4.324, -2.293], [0.0, 2.162, -0.764], [0.0, 6.486, -0.764], [-4.324, 6.486, -0.764], [-2.162, 6.486, 0.764], [2.162, 2.162, 0.764], [-2.162, 2.162, 0.764], [-6.486, 4.324, 2.293], [2.162, 4.324, 2.293], [-2.162, 4.324, 2.293], [0.0, 4.324, 3.822], [-4.324, 4.324, 3.822], [0.0, 0.0, 3.822], [0.0, 6.486, 5.35], [-4.324, 6.486, 5.35], [0.0, 2.162, 5.35], [2.137, 2.058, 6.912], [-2.133, 2.19, 6.879], [-2.178, 6.529, 6.878], [2.314, 4.277, 8.318], [-2.211, 4.355, 8.387], [-6.526, 4.259, 8.548], [0.119, 5.054, 9.632], [-4.445, 5.287, 10.076], [-4.427, 8.301, 10.482], [-3.414, 2.895, 10.731], [-0.146, 2.544, 10.901], [-0.216, 5.361, 12.48], [-2.529, 7.323, 12.853], [-4.176, 4.703, 12.91], [2.616, 4.201, 13.064], [1.243, 1.576, 13.25], [-1.808, 2.763, 13.294], [-1.987, 5.338, 15.207], [-4.806, 6.9, 15.242], [0.741, 3.957, 15.336], [-6.316, 4.291, 15.638], [-3.594, 2.797, 15.766], [-0.704, 1.316, 15.802], [-4.097, 4.998, 17.888], [1.709, 2.103, 17.797], [-1.255, 3.52, 17.889], [-1.356, 6.623, 18.15], [-4.208, 8.058, 18.2], [1.491, 5.136, 18.213], [-6.123, 4.541, 20.468], [-0.46, 1.607, 20.368], [-3.329, 2.995, 20.527], [-3.466, 6.229, 20.782], [2.282, 3.358, 20.698], [-0.654, 4.733, 20.768]]}}], "notes_on_the_results": {"notes": ["in cells 1, 2 and 3 the two interfaces together are rich in the semiconductor's anions, as the search could choose among a face's endings and add atoms; a real contact with fewer to draw on could have another barrier", "at electron barriers under 0.19 eV the Fermi level is inside r²SCAN's own conduction band, whose electrons may hold the barrier up", "in all of its cells the two crystals have mixed, so the interface isn't abrupt: the barrier there is that of the mixed layer found, and not of the contact's own crystal and face, and the interface energy includes the heat of that reaction, as far as this thin cell and short search let it go", "the search could add or remove atoms at the chemical potentials given, as if from a reservoir, and the interface energy includes what that gained; had the two crystals been their only source, with pure elements left over, the same cells would give −0.96 J/m², or less if those elements reacted in turn", "the calculated gap is 0.2 to 0.4 eV narrower than the measured one"]}, "run_times": ["structure search with the learned potential PET-MAD, 4 runs (82 to 176 atoms): 494 to 935 s each on 16 vCPUs (AMD EPYC).", "r²SCAN relaxation in our DFT code, 2 runs (82 to 141 atoms): 85 to 348 s each on 16 vCPUs (AMD EPYC).", "r²SCAN single point in our DFT code (141 atoms): 1,085 s on 60 vCPUs (Intel Xeon).", "r²SCAN relaxation in our DFT code (176 atoms): 242 s on 60 vCPUs (Intel Xeon).", "r²SCAN single point in our DFT code (176 atoms): 200 s on 60 vCPUs (Intel Xeon).", "r²SCAN single point in our DFT code (82 atoms): 142 s on 16 vCPUs (AMD EPYC)."]}